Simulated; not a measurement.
{"formula": "Sn2OF2", "space_group": "P4_2/nmc", "property": "electric field gradients and quadrupole couplings", "method": {"name": "r²SCAN", "program": "dft", "known_error": "In our tests on 74 crystals, 83 quadrupole couplings of various elements lay typically 10% from the measured ones, and within 25% four times in five, though small ones can be far off."}, "notes": ["The gradients are for atoms at rest. Vzz is the tensor's principal value of largest size. A coupling is the size of eQVzz/h, for the isotope's tabulated quadrupole moment Q (Stone, IAEA, INDC(NDS)-0833, 2021).", "Spin–orbit coupling is left out, which can move the gradients at and beside Sn. In our tests it moved some heavy elements' by next to nothing, and Bi's in Bi₂Se₃ by over half.", "The remaining notes are on the crystal's structure and ground state.", "The gap in r²SCAN is typically 20 to 30% too narrow, by our tests."], "caution": "The crystal's structure or ground state is in some doubt; see the notes after the results.", "values": {"sites": {"Sn": {"Vzz_1e21_V_per_m2": -31.3, "asymmetry": 0.27}, "O": {"Vzz_1e21_V_per_m2": 3.62, "asymmetry": 0.2, "Vzz_axis": "at right angles to c", "isotope": "17O", "quadrupole_coupling_size_MHz": 2.24, "highest_NQR_line_MHz": 0.668}, "F": {"Vzz_1e21_V_per_m2": 4.44, "asymmetry": 0.27}}}, "structure": {"origin_choice": 2, "cell": {"a": 7.864, "c": 5.582}, "sites": [["Sn", "8g", 0.25, 0.0216, 0.0553], ["O", "4d", 0.25, 0.25, 0.3579], ["F", "8f", 0.5527, 0.4473, 0.25]], "relaxed_in": "r²SCAN", "starting_structure": "a calculated one from the Open Quantum Materials Database"}, "ground_state": {"method": "r²SCAN", "program": "dft", "energy_above_hull_meV_per_atom": 86, "magnetic_order": "none"}, "notes_on_the_results": {"notes": ["By Löwdin's projections, O's p orbital along the axis of Vzz holds 1.60 electrons, and the two across it 1.71 each on average. These counts move charge from anions to cations, so they compare only between sites with like neighbours, and to about 0.03 electron. In our tests an imbalance of under 0.2 electron followed the gradient poorly.", "The remaining notes are on the crystal's structure and ground state.", "Another structure of this formula, a measured one (COD 2106752) in space group C2/m, lies 78 meV per atom below the crystal."]}, "run_times": {"this_property": ["r²SCAN single point with electric field gradients (20 atoms, 175 k-points): 17 s on 4 vCPUs (AMD EPYC).", "r²SCAN single point (20 atoms, 175 k-points): 27 s on 4 vCPUs (AMD EPYC).", "Together these used 2.9 vCPU-minutes."]}}